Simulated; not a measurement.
{"title": "On fluorinated β-Ga₂O₃(010), with 11.6 F per nm², one Ga atom takes 2 py", "sort": "ligand addition", "process": "A model of a step in thermal atomic layer etching. Materials and reagents are varied systematically, so this pair needn't be a known or workable etch.", "surface": "fluorinated β-Ga₂O₃(010), with 11.6 F per nm². The reacting atom is one of the top Ga atoms, chosen for its bonds to F. It starts with 3 F and 2 O as neighbours, of which no F is terminal.", "notation": "Each energy is that of its equation's right side less the left, so it's negative where energy is released. What isn't in square brackets is a gas. py is pyridine.", "series": [{"series": "On fluorides and fluorinated surfaces, a metal atom takes 2 py", "what_changes": "the surface", "here": "fluorinated β-Ga₂O₃(010), with 11.6 F per nm²"}, {"series": "On fluorinated β-Ga₂O₃(010), with 11.6 F per nm², one Ga atom takes 2 of a neutral base", "what_changes": "the ligand", "here": "py"}, {"series": "On fluorinated β-Ga₂O₃(010), with 11.6 F per nm², one Ga atom takes one py after another", "what_changes": "their number", "here": 2}], "method": {"slab": "The slab was cut from the bulk crystal, with 6 planes, of which the lowest 2 are held. Some of the top layer's O were each exchanged for two F, at places that were sought with the learned potential PET-MAD and ranked in r²SCAN+rVV10. Its back has the same ending, which is held too. For this record DFT relaxed all but the 48 held atoms of the slab's 136 (Ga₄₈O₅₆F₃₂), in a periodic cell of 11.59 by 12.21 Å at 104° (1.37 nm²) that is 30 Å high.", "dft": "Plane-wave PAW DFT in our DFT code, with a cutoff of 570 eV (around which the plane waves fade out), the Γ point alone, Gaussian smearing of 0.02 eV and a dipole correction. Each gas is one molecule in a box, at the same cutoff. Structures were converged on r²SCAN+rVV10's own forces, to 0.03 eV/Å unless a doubt says otherwise, by our optimiser, in which a learned potential only chooses the next point. Each energy is then a single point with a search for lower electronic states, magnetic ones included. The values in HSE06-D3(BJ), rev-vdW-DF2, RPBE and ωB97M-V are such single points on r²SCAN+rVV10's structures, and not those methods' own minima or saddles. RPBE has no dispersion term, so can put a state that dispersion binds, as it does a large adsorbed molecule, far too high.", "search": "Each changed surface was searched with the potential PET-MAD-S 1.6, learned from r²SCAN without spin, with D3(BJ) added, in 144 to 624 relaxations from random starts, short hot dynamics, ligands placed anew and hops of anions. Only forms in which every ligand is whole and bonded to the reacting atom, and no other metal atom has moved by over 1.6 Å, were counted. Those counts include a deeper search, from new starts and with more moves of anions, for the surface with 2 py on its Ga atom and the surface without its Ga atom and 3 F. The vacancy was also searched without the limit on moves. More starts were then made from these states' forms and their relatives' (with other ligands, or more or fewer, on this slab or a like one), and most were first relaxed and ranked with a second learned potential. Such a start led DFT to the given form of [the surface with 2 py on its Ga atom]. This record's counts and times leave out that ranking, and the starts that weren't kept. Molecules' shapes and spins were searched with the learned potential OrbMol-v2. DFT relaxed the lowest one or few of each, and its own lowest is given. A lower form may exist."}, "known_errors": ["This sort of step hasn't been checked against measurements on surfaces.", "A search with twice the effort and another seed led DFT to a form of one of the changed surfaces over 0.1 eV lower in 11 of 46 repeated cases (by up to 1.33 eV). Those repeats were made without any deeper search. On halides, slabs with 1.5 to 2.1 times the atoms changed 12 cases' energies by 0.076 eV on average (2.1% of their mean size), and by at most 0.22. VASP, on the same structures and where it found the same total moments, changed 26 cases' energies by 0.035 eV on average (1.3% of their mean size), and by at most 0.18. A finer k-mesh changed 24 cases' energies by 0.007 eV on average (0.2% of their mean size), and by at most 0.08.", "With two or more ligands on the atom, one search alone can miss a far lower form. ", "Molecules and crystals passed our check of the changes between like cases, against measured or tabulated enthalpies, which include the vibrations that these energies lack. r²SCAN+rVV10's mean errors, with their shares of the enthalpies' mean size, were 0.17 eV (5%) for 19 sublimations of halides, 0.10 eV (9%) for 13 gaseous dimers and adducts, 0.31 eV (33%) for 9 gas reactions that each exchange two to four F for Cl (half of it from InF₃ alone) and 0.33 eV (35%) for 4 reactions that form gaseous acetylacetonates. In the first two groups its values mostly lie above the enthalpies. On r²SCAN+rVV10's structures the four shares were 4, 8, 50 and 52% in HSE06-D3(BJ); 11, 10, 39 and 46% in rev-vdW-DF2; 43, 42, 41 and 53% in RPBE; 4, 5, 35 and 24% in ωB97M-V.", "Energies are electronic ones, extrapolated to no smearing, with no zero-point, thermal or entropy terms and no spin–orbit coupling. They hold for this slab and coverage, and the slab's size wasn't varied for this case.", "These are differences between minima. No barrier was calculated, nor any decomposition of the ligands, and each gas is the one written molecule, though some would condense or form larger ones."], "doubts": ["Some of these results are doubtful; see the notes after them."], "values": [{"quantity": "energy to take up the last ligand", "definition": "[the surface with 1 py on its Ga atom] + pyridine → [the surface with 2 py on its Ga atom]", "eV": {"r²SCAN+rVV10": -0.34, "HSE06-D3(BJ)": -0.46, "rev-vdW-DF2": -0.37, "RPBE": 0.13, "ωB97M-V": -0.26}, "agreement": "The 4 methods with dispersion agree on the sign, and span 0.20 eV, or 59% of r²SCAN+rVV10's value. RPBE, without dispersion, has the opposite sign to r²SCAN+rVV10."}, {"quantity": "energy for the atom to leave with its ligands", "definition": "[the surface with 2 py on its Ga atom] → [the surface without its Ga atom and 3 F] + GaF₃(py)₂", "eV": {"r²SCAN+rVV10": 4.67, "HSE06-D3(BJ)": 4.3, "rev-vdW-DF2": 3.82, "RPBE": 1.4, "ωB97M-V": 4.62}, "agreement": "The 4 methods with dispersion agree on the sign, and span 0.85 eV, or 18% of r²SCAN+rVV10's value. RPBE, without dispersion, has the same sign as r²SCAN+rVV10."}, {"quantity": "energy for the atom to leave as its plain halide", "definition": "[the starting surface] → [the surface without its Ga atom and 3 F] + GaF₃", "eV": {"r²SCAN+rVV10": 4.97, "HSE06-D3(BJ)": 4.35, "rev-vdW-DF2": 3.98, "RPBE": 2.21, "ωB97M-V": 4.9}, "agreement": "The 4 methods with dispersion agree on the sign, and span 0.99 eV, or 20% of r²SCAN+rVV10's value. RPBE, without dispersion, has the same sign as r²SCAN+rVV10."}, {"quantity": "energy of the whole removal from this site", "definition": "[the starting surface] + 2 pyridine → [the surface without its Ga atom and 3 F] + GaF₃(py)₂", "eV": {"r²SCAN+rVV10": 2.17, "HSE06-D3(BJ)": 1.77, "rev-vdW-DF2": 1.52, "RPBE": 0.48, "ωB97M-V": 2.24}, "agreement": "The 4 methods with dispersion agree on the sign, and span 0.72 eV, or 33% of r²SCAN+rVV10's value. RPBE, without dispersion, has the same sign as r²SCAN+rVV10."}, {"quantity": "energy of the vacancy's healing", "definition": "[the surface without its Ga atom and 3 F] → [the surface without its Ga atom and 3 F, with its other metal atoms free to change sites]", "eV": {"r²SCAN+rVV10": -1.22, "HSE06-D3(BJ)": -1.05, "rev-vdW-DF2": -0.94, "RPBE": -0.64, "ωB97M-V": -1.12}, "agreement": "The 4 methods with dispersion agree on the sign, and span 0.28 eV, or 23% of r²SCAN+rVV10's value. RPBE, without dispersion, has the same sign as r²SCAN+rVV10."}], "notes": ["In the search for the surface with 2 py on its Ga atom, the learned potential met a form 1.51 eV below the given one, in which a ligand was no longer bonded to the reacting atom, and which DFT didn't calculate. That form was passed over, so the state may be metastable.", "With 2 py, 2 of the surface's own F have gone to new sites, and that state's energy includes this, on which the methods can differ much.", "The energies of leaving and removal are to the vacancy at the atom's own site. Adding the energy of healing gives them once its neighbours have moved."], "states": {"about": "All of these are r²SCAN+rVV10's, unless a key names another method. An atom's number is its place in the cell, and a bonded neighbour is any atom within about 1.3 times the sum of the covalent radii. A slab's gap and edges are those of the whole thin slab at its k-points, surface states and underside included, so they aren't the material's own. Where a molecule has no bound empty level, its LUMO is a state of its box. The dipole is the whole cell's, and is positive where its positive end is on top. Numbers differ from state to state. Positions are those of the reacting atom, its ligands and their bonded neighbours, or of the atoms around a vacancy, with the vacuum along +z.", "each": [{"state": "the starting surface", "formula": "Ga₄₈O₅₆F₃₂", "bonded_neighbours_Å": {"Ga125": "O102 1.85, O116 1.87, F109 1.93, F131 1.94, F129 1.98"}, "bonds_that_tie_it_to_the_surface_Å": {"Ga125": [1.85, 1.87, 1.93, 1.94, 1.98]}, "bader_charges_e": {"Ga125": 2.11}, "gap_eV": {"r²SCAN+rVV10": 3.34, "HSE06-D3(BJ)": 4.58}, "band_edges_from_the_vacuum_eV": {"r²SCAN+rVV10": {"highest_filled": -8.92, "lowest_empty": -5.59}, "HSE06-D3(BJ)": {"highest_filled": -9.83, "lowest_empty": -5.24}}, "dipole_e_Å": 0.0, "positions_Å": "O102 4.33 -0.01 13.62; F109 5.69 2.14 14.81; O116 2.88 2.11 14.84; Ga125 4.26 0.91 15.23; F129 5.79 0.00 16.08; F131 2.89 0.00 16.27"}, {"state": "the surface with 1 py on its Ga atom", "formula": "Ga₄₈C₅H₅NO₅₆F₃₂", "other_starts_relaxed_by_dft_lie_higher_by_eV": [0.0, 0.0, 0.0], "bonded_neighbours_Å": {"Ga125": "O116 1.89, O102 1.91, F109 1.98, F131 2.02, F129 2.31, N137 2.00"}, "bonds_that_tie_it_to_the_surface_Å": {"Ga125": [1.89, 1.91, 1.98, 2.02, 2.31]}, "ligands'_bonds_to_metal_atoms_Å": ["py: N137–Ga125 2.00"], "rise_from_its_starting_place_Å": 0.19, "bader_charges_e": {"Ga125": 2.05, "N137": -1.35, "sum over the ligands": 0.24}, "gap_eV": {"r²SCAN+rVV10": 3.26, "HSE06-D3(BJ)": 4.03}, "dipole_e_Å": 1.01}, {"state": "the surface with 2 py on its Ga atom", "formula": "Ga₄₈C₁₀H₁₀N₂O₅₆F₃₂", "other_starts_relaxed_by_dft_lie_higher_by_eV": [0.24, 0.3, 0.3, 0.37], "bonded_neighbours_Å": {"Ga125": "F129 1.85, F134 1.97, F109 2.05, O116 1.99, N137 2.00, N148 2.08"}, "bonds_that_tie_it_to_the_surface_Å": {"Ga125": [1.85, 1.97, 1.99, 2.05]}, "ligands'_bonds_to_metal_atoms_Å": ["py: N137–Ga125 2.00", "py: N148–Ga125 2.08"], "rise_from_its_starting_place_Å": 1.17, "bader_charges_e": {"Ga125": 2.04, "N137": -1.36, "N148": -1.36, "sum over the ligands": 0.39}, "gap_eV": {"r²SCAN+rVV10": 3.28, "HSE06-D3(BJ)": 4.21}, "band_edges_from_the_vacuum_eV": {"r²SCAN+rVV10": {"highest_filled": -6.75, "lowest_empty": -3.47}, "HSE06-D3(BJ)": {"highest_filled": -7.34, "lowest_empty": -3.14}}, "dipole_e_Å": 1.56, "positions_Å": "F109 5.70 2.20 14.96; O116 2.87 2.13 14.97; Ga125 4.25 2.11 16.41; F129 4.29 0.26 16.34; F134 4.04 4.06 16.23; N137 5.77 2.43 17.68; C138 6.21 1.43 18.45; C139 7.29 1.58 19.30; C140 7.94 2.81 19.34; C141 7.48 3.84 18.53; C142 6.40 3.62 17.71; H143 5.70 0.48 18.35; H144 7.62 0.74 19.89; H145 8.79 2.96 19.99; H146 7.97 4.81 18.51; H147 6.01 4.40 17.07; N148 2.72 2.12 17.81; C149 2.51 1.02 18.55; C150 1.31 0.76 19.18; C151 0.26 1.64 19.00; C152 0.47 2.80 18.25; C153 1.71 3.00 17.69; H154 3.32 0.30 18.58; H155 1.19 -0.16 19.74; H156 -0.72 1.42 19.40; H157 -0.32 3.51 18.06; H158 1.91 3.90 17.12"}, {"state": "pyridine", "formula": "C₅H₅N", "bader_charges_e": {"N1": -1.24}}, {"state": "the surface without its Ga atom and 3 F", "formula": "Ga₄₇O₅₆F₂₉", "other_starts_relaxed_by_dft_lie_higher_by_eV": [0.31], "bonded_neighbours_Å": {"Ga125": "F129 1.74, O103 1.90, O102 1.94, O115 1.96, O113 2.07", "O115": "Ga117 1.78, Ga99 1.89, Ga125 1.96", "O102": "Ga81 1.84, Ga98 1.87, Ga125 1.94", "Ga117": "F131 1.72, F110 1.94, O115 1.78, O90 1.88", "F129": "Ga125 1.74", "F127": "Ga124 1.72", "Ga97": "O112 1.91, O101 1.92, O85 1.93, O105 2.07, O73 2.13, F110 1.94", "Ga124": "F127 1.72, F109 1.87, O114 1.83, O101 1.87"}, "gap_eV": {"r²SCAN+rVV10": 3.19, "HSE06-D3(BJ)": 4.46}, "dipole_e_Å": -0.48, "positions_Å": "Ga97 4.27 13.74 13.60; O102 1.35 11.76 13.66; O115 -0.17 13.72 14.86; Ga117 1.11 14.94 15.05; Ga124 4.48 10.82 15.21; Ga125 -0.06 11.77 14.98; F127 4.19 11.77 16.62; F129 -0.16 11.69 16.72"}, {"state": "GaF₃(py)₂", "formula": "GaC₁₀H₁₀N₂F₃", "bonded_neighbours_Å": {"Ga1": "F4 1.78, F3 1.79, F2 1.79, N5 2.11, N16 2.11"}, "bader_charges_e": {"Ga1": 2.06, "F2": -0.77, "F3": -0.77, "F4": -0.77, "N5": -1.33, "N16": -1.33}, "homo_lumo_gap_eV": {"r²SCAN+rVV10": 4.91, "HSE06-D3(BJ)": 5.79}, "positions_Å": "Ga1 11.47 8.90 9.03; F2 11.15 9.13 7.28; F3 10.98 7.51 10.04; F4 12.37 10.19 9.86; N5 13.24 7.88 8.53; C6 13.79 7.03 9.41; C7 15.00 6.41 9.17; C8 15.68 6.70 7.99; C9 15.11 7.58 7.09; C10 13.89 8.16 7.40; H11 13.20 6.84 10.30; H12 15.41 5.72 9.90; H13 16.63 6.23 7.78; H14 15.60 7.83 6.16; H15 13.39 8.85 6.73; N16 9.63 9.83 9.46; C17 9.02 9.60 10.63; C18 7.86 10.26 11.00; C19 7.32 11.19 10.12; C20 7.95 11.42 8.91; C21 9.10 10.72 8.61; H22 9.49 8.85 11.25; H23 7.40 10.05 11.95; H24 6.41 11.72 10.38; H25 7.55 12.14 8.20; H26 9.64 10.85 7.68"}, {"state": "GaF₃", "formula": "GaF₃", "bonded_neighbours_Å": {"Ga1": "F4 1.72, F2 1.72, F3 1.72"}, "bader_charges_e": {"Ga1": 2.07, "F4": -0.69}}, {"state": "the surface without its Ga atom and 3 F, with its other metal atoms free to change sites", "formula": "Ga₄₇O₅₆F₂₉", "other_starts_relaxed_by_dft_lie_higher_by_eV": [0.27, 0.5], "bonded_neighbours_Å": {"Ga124": "O112 1.88, O114 1.89, O102 1.91, O103 1.95, F127 1.94", "O114": "Ga116 1.81, Ga124 1.89, Ga99 1.94", "O102": "Ga81 1.82, Ga98 1.89, Ga124 1.91", "Ga116": "F130 1.72, F126 1.92, O114 1.81, O90 1.85", "F127": "Ga125 1.87, Ga124 1.94", "Ga97": "O85 1.89, O111 1.89, O101 1.93, O105 2.02, O73 2.20, F126 1.94", "Ga98": "O86 1.87, O112 1.88, O102 1.89, O107 1.96, O74 1.98", "Ga125": "F128 1.86, F127 1.87, F110 1.90, F109 1.90, O103 2.02, O104 2.03"}, "gap_eV": {"r²SCAN+rVV10": 3.37, "HSE06-D3(BJ)": 4.61}, "dipole_e_Å": -0.31}]}, "notes_on_the_results": {"doubts": ["In the surface with 2 py on its Ga atom the ligands come within 2.7 Å of their periodic images, so its energy is that of a crowded layer."]}, "run_times": ["r²SCAN+rVV10 relaxation in our DFT code, with the learned potential PET-MAD choosing the steps, 16 runs (132 to 158 atoms): 33 to 400 s each on 16 vCPUs (AMD EPYC, AMD EPYC 9755, Intel Xeon).", "r²SCAN+rVV10 single point in our DFT code, with a search for lower electronic states, 16 runs (132 to 158 atoms): 56 to 618 s each on 16 vCPUs (AMD EPYC, AMD EPYC 9755, Intel Xeon).", "search for low forms with the learned potential PET-MAD and D3(BJ), 5 runs (132 to 158 atoms): 2,273 to 4,405 s each on 16 vCPUs (AMD EPYC, Intel Xeon).", "search for low forms with the learned potential PET-MAD and D3(BJ), 3 runs (132 to 136 atoms): 1,759 to 1,982 s each on 32 vCPUs (AMD EPYC, Intel Xeon).", "rev-vdW-DF2 single point in our DFT code, with a search for lower electronic states, 5 runs (132 to 158 atoms): 44 to 151 s each on 16 vCPUs (AMD EPYC, AMD EPYC 9755).", "RPBE single point in our DFT code, with a search for lower electronic states, 5 runs (132 to 158 atoms): 32 to 130 s each on 16 vCPUs (AMD EPYC, AMD EPYC 9755).", "HSE06-D3(BJ) single point in our DFT code, with a search for lower electronic states, 3 runs (132 to 136 atoms): 14 to 20 s each on one H200.", "ωB97M-V single point in our DFT code, with a search for lower electronic states, 3 runs (132 to 136 atoms): 28 to 46 s each on one H200.", "HSE06-D3(BJ) single point in our DFT code, with a search for lower electronic states (147 atoms): 651 s on 16 vCPUs (Intel Xeon).", "ωB97M-V single point in our DFT code, with a search for lower electronic states (147 atoms): 2,750 s on 16 vCPUs (Intel Xeon).", "HSE06-D3(BJ) single point in our DFT code, with a search for lower electronic states (158 atoms): 22 s on one H100.", "ωB97M-V single point in our DFT code, with a search for lower electronic states (158 atoms): 55 s on one H100.", "search for a molecule's low forms with the learned potential OrbMol-v2, 3 runs (4 to 26 atoms): 16 to 123 s each on 8 vCPUs (AMD EPYC, Intel Xeon).", "r²SCAN+rVV10 relaxation of a molecule in our DFT code, with the learned potential OrbMol-v2 choosing the steps, 3 runs (4 to 26 atoms): 16 to 208 s each on 16 vCPUs (AMD EPYC).", "r²SCAN+rVV10 single point of a molecule in our DFT code, with a search for lower electronic states, 2 runs (4 to 11 atoms): 29 to 74 s each on 8 vCPUs (AMD EPYC).", "rev-vdW-DF2 single point of a molecule in our DFT code, with a search for lower electronic states, 2 runs (4 to 11 atoms): 20 to 30 s each on 8 vCPUs (AMD EPYC).", "RPBE single point of a molecule in our DFT code, with a search for lower electronic states, 2 runs (4 to 11 atoms): 10 to 16 s each on 8 vCPUs (AMD EPYC).", "HSE06-D3(BJ) single point of a molecule in our DFT code, with a search for lower electronic states, 2 runs (4 to 11 atoms): 23 to 37 s each on 8 vCPUs (AMD EPYC).", "ωB97M-V single point of a molecule in our DFT code, with a search for lower electronic states, 2 runs (4 to 11 atoms): 61 to 92 s each on 8 vCPUs (AMD EPYC).", "r²SCAN+rVV10 single point of a molecule in our DFT code, with a search for lower electronic states (26 atoms): 77 s on 16 vCPUs (AMD EPYC).", "rev-vdW-DF2 single point of a molecule in our DFT code, with a search for lower electronic states (26 atoms): 113 s on 16 vCPUs (Intel Xeon).", "RPBE single point of a molecule in our DFT code, with a search for lower electronic states (26 atoms): 23 s on 16 vCPUs (AMD EPYC).", "HSE06-D3(BJ) single point of a molecule in our DFT code, with a search for lower electronic states (26 atoms): 109 s on 16 vCPUs (Intel Xeon).", "ωB97M-V single point of a molecule in our DFT code, with a search for lower electronic states (26 atoms): 319 s on 16 vCPUs (Intel Xeon)."]}